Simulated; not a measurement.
{"formula": "BaHo2CuO5", "space_group": "Pnma", "property": "a calculation that gave no result", "of": "the electronic and static permittivities, Born charges and optical vibrations at Γ", "method": {"name": "the dielectric response, starting from the crystal as relaxed in HSE06", "program": "Our DFT code and perhaps", "in_general": "Perturbation theory gives the electronic permittivity and, except in most magnets, the Born charges. Where it can't take the ground state's functional, another stands in. Harmonic vibrations give the ions' part. Against measurements, r²SCAN's electronic permittivity was typically 5% off (HSE06's 2%), at worst 31% high or 66% low, and the top frequency 3%. Across 120 crystals, r²SCAN's static permittivity was typically 4% off below 20, and 21% above. Our DFT code gives the electrons' response and force constants. A repeat uses VASP. Our own scripts take slopes where runs give only forces or Berry phases, impose symmetry and sum rules, find the modes, and apply Gonze and Lee's formulas.", "caveats": ["Our PAW files hold the 4f electrons of Ho in the core, as those of a trivalent ion, so its 4f moments and levels are left out unless a method treats that shell by name."]}, "notes": ["Its times may leave out other runs that it had begun."], "structure": {"cell": {"a": 12.093, "b": 5.628, "c": 7.119}, "sites": [["Ba", "4c", 0.0956, 0.25, 0.069], ["Ho", "4c", 0.2123, 0.25, 0.6151], ["Ho", "4c", 0.4262, 0.25, 0.8964], ["Cu", "4c", 0.3398, 0.25, 0.2847], ["O", "4c", 0.4002, 0.25, 0.5822], ["O", "8d", 0.0683, 0.5063, 0.6624], ["O", "8d", 0.2279, 0.004, 0.3558]], "relaxed_in": "HSE06", "starting_structure": "a measured one from the Crystallography Open Database"}, "notes_on_the_results": {"notes": ["It was stopped before it finished."]}, "run_times": {"this_calculation": ["Our DFT code, HSE06 single point (72 atoms, 6 k-points, spin-polarised): 6.9 h on 16 vCPUs (Intel Xeon).", "Our DFT code, HSE06 DFPT permittivity and Born charges with their ground state, unfinished (72 atoms, 6 k-points, spin-polarised): 10 h on 32 vCPUs (Intel Xeon).", "Together these used 430 vCPU-hours."]}}